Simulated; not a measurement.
{"formula": "CaBi2O4", "space_group": "C2/m", "property": "point defect", "of": {"defect": "N on O's site", "site": ["O", "4i", 0.1831, 0, 0.3236]}, "method": {"name": "HSE06 supercell at one k-point, with the atoms held where r²SCAN left them after a search in PBEsol, and corrected for its size", "program": "VASP 6.6.1, with our DFT code for the band gap and the permittivities, and pydefect 0.10.1 for the correction"}, "notes": ["Each charge's spin was chosen at a k-point that splits degenerate levels, and in PBEsol unless another came close there, so a higher one may be the true one. Only the nearest neighbours are listed, so longer bonds may be left out.", "In such a compound of Bi, HSE06's gap may be too wide as well as too narrow, and the levels' depths err with it."], "caution": "Some of these results are doubtful; see the notes after them.", "values": {"host_band_gap_eV": 2.91, "stable_charges": null, "transition_levels": [{"charges": "+3/-1", "above_valence_band_eV": null, "below_conduction_band_eV": null}]}, "structure": {"cell": {"a": 11.241, "b": 3.519, "c": 6.653, "beta": 112.82}, "sites": [["Ca", "2a", 0, 0, 0], ["Bi", "4i", 0.2131, 0, 0.7294], ["O", "4i", 0.1831, 0, 0.3236], ["O", "4i", 0.368, 0, 0.0434]], "relaxed_in": "r²SCAN", "starting_structure": "a calculated one from the Alexandria database"}, "ground_state": {"method": "r²SCAN", "program": "our DFT code", "energy_above_hull_meV_per_atom": 27, "magnetic_order": "none"}, "notes_on_the_results": {"notes": ["Charges from +3 to −1 were calculated, in a supercell of 56 atoms whose images lie 9.7 Å apart. There, at one mean-value k-point, away from Γ, VASP relaxed 19 defect structures with PBEsol, and then, with r²SCAN, the best at each charge that the defect held. A relaxation stops, often at its first step in the second functional, once it is predicted to gain under 4 meV more in the first or 8 meV in the second, and that gain is counted. One that runs out of steps may have up to 50 meV left. The size correction (after Kumagai and Oba) uses a static permittivity of 7 to 43 by axis. Of two sites it is on the one that is lowest at a charge of −1, by 0.14 eV in PBEsol. Its other charges were started only there, and on another site its levels may differ.", "VASP then ran HSE06 on five of the defect's structures and on the perfect cell, with the atoms held. Those are the states that were stable in r²SCAN or might become so, and the hybrid hasn't tested any other charge. The valence-band top is the perfect cell's highest level, moved by r²SCAN's step from its k-point to the true top, and the gap of 2.9 eV is HSE06's by our DFT code. These values leave out spin–orbit coupling, which narrows the ground state's gap by 0.07 eV.", "The study in r²SCAN has these doubts. The closed shell at a charge of +1 came out unstable beside a stable open one, from whose structure it wasn't started. So a lower form or spin of it may have been missed, and its energy and levels aren't settled. That charge may be the lowest in mid-gap, so the energy there isn't settled. The hybrid ran only on its structures, so a level beside a charge of +1 isn't settled here either.", "As the Fermi level rises through the gap, the defect's charge seems to go from +3 to −1. (+3/−1) isn't settled, and came out 1.25 eV above the valence-band top and 1.66 eV below the conduction-band bottom. It takes more than one electron at once, but there the charge +2 lies 0.03 eV higher, +1 lies 0.09 eV higher and 0 lies 0.03 eV higher, so near that a negative U isn't shown.", "Counting from the valence-band top, the study from r²SCAN's energies, in the same gap, has (+3/0) at 1.12 eV; (0/−1) at 1.30 eV. Not all of that study's levels are settled.", "At a charge of −1, it has 3 Bi at 2.19 to 2.35 Å and 1 Ca at 2.38 Å, where O had 3 Bi at 2.21 to 2.59 Å and 1 Ca at 2.33 Å. At a charge of +3, with two unpaired electrons and 84% of the atoms' spin on one N and one O, it has 1 O at 1.24 Å and 1 Ca at 2.42 Å, where O had 3 Bi at 2.21 to 2.59 Å and 1 Ca at 2.33 Å (of which 3 Bi are now 2.42 to 3.20 Å away), and lies 0.6 Å off the site, and one O atom has moved 2.2 Å towards the defect's site.", "The remaining notes are on the crystal's structure and ground state.", "The crystal lies 27 meV per atom above another structure of this formula, one from the Materials Project in space group C2/c.", "Without spin–orbit coupling, a wide gap in r²SCAN of an oxide of Bi is typically within about 10% of the measured edge of absorption."], "on_the_method": {"known_error": "Only two deep acceptors' levels were checked, which were 0.06 and 0.13 eV deeper than measured."}}, "run_times": {"this_property": ["Our DFT code, r²SCAN single point (7 atoms, 80 k-points): 6 s on 4 vCPUs (AMD EPYC).", "Our DFT code, HSE06 single point with band energies (7 atoms, 80 k-points, bands at 2 k-points): 36 s on 16 vCPUs (AMD EPYC).", "Our DFT code, r²SCAN single point with band energies (7 atoms, 225 k-points, bands at 4 k-points): 9 s on 4 vCPUs (AMD EPYC).", "Our DFT code, r²SCAN DFPT Γ-point phonons, permittivity and Born charges with their ground state (7 atoms, 120 k-points, further k-points of its own for the field's response): 20 s on 16 vCPUs (AMD EPYC).", "pydefect, finite-size charge corrections, 24 runs: 2 to 3 s each on 4 vCPUs, summing to 61 s.", "Its runs, timed or not, include those on the perfect crystal, and the semilocal search for the defect's structures."]}}